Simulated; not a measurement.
{"formula": "Y6Al7", "space_group": "R-3m", "property": "plasma frequency and Fermi velocity", "method": {"name": "r²SCAN", "program": "The DFT code and BoltzTraP2 26.3.1", "known_error": "In our tests on 28 metals, its plasma frequencies missed the measured ones by 13% in the median and were mostly too high, most of all in the magnets Fe and FeSn, at 1.7 and 2.6 times the measured."}, "notes": ["BoltzTraP2 interpolated the bands from 213 irreducible k-points. The sums over the Fermi surface are at 300 K, without spin–orbit coupling. The plasma frequency is Drude's, unscreened. All electrons are taken to have one mean free path λ, which isn't calculated. Correlations that make electrons heavier are left out.", "These are the figures of the magnetic order that is given, and can change much with that order."], "caution": "The crystal's structure or ground state is in some doubt; see the notes after the results.", "values": {"plasma_frequency_eV": 2.93, "rms_fermi_velocity_1e5_m_per_s": 3.47, "resistivity_times_mean_free_path_1e-16_ohm_m2": 22.5, "lowest_plasma_frequency_eV": 2.37, "highest_plasma_frequency_eV": 3.17, "resistivity_times_mean_free_path_along_best_axis_1e-16_ohm_m2": 19.6, "resistivity_times_mean_free_path_along_worst_axis_1e-16_ohm_m2": 31.6, "spin_polarisation_of_current_percent": -16}, "structure": {"cell": {"a": 5.68, "c": 31.392}, "sites": [["Y", "6c", 0, 0, 0.1647], ["Y", "6c", 0, 0, 0.351], ["Y", "6c", 0, 0, 0.4491], ["Al", "3a", 0, 0, 0], ["Al", "18h", 0.1643, 0.8357, 0.7384]], "relaxed_in": "r²SCAN", "starting_structure": "a calculated one from the Alexandria database"}, "ground_state": {"method": "r²SCAN", "program": "dft", "energy_above_hull_meV_per_atom": 67, "magnetic_order": "ferromagnetic", "kind_of_order_is_decided_in_this_method": false}, "notes_on_the_results": {"notes": ["The plasma frequency is 3.17 eV in the ab plane and 2.37 along c, with a root mean square of 2.93.", "The resistivity times λ is 19.6 × 10⁻¹⁶ Ω m² in the ab plane and 31.6 along c, with a harmonic mean of 22.5.", "The mean plasma frequency is 1.89 eV for the majority spin and 2.23 eV for the minority spin, which add in squares. In these sums the two spins have 0.24 and 0.37 states per eV and atom, with root-mean-square velocities of 3.56 and 3.42 × 10⁵ m/s. With one relaxation time, the current's spin polarisation is 16%, in favour of the minority spin.", "The remaining notes are on the crystal's structure and ground state.", "The magnetic order is undecided, since a rougher run with opposed spins, which are slight within the atomic spheres, ended near or below parallel spins and wasn't followed up. DFT often gives a metal weak moments that the real one lacks, so this one's may not be real."]}, "run_times": {"this_property": ["r²SCAN single point with band energies, 5 runs (13 atoms, 392 k-points, spin-polarised): from 16 s (bands at 35 k-points) to 36 s (bands at 320 k-points) on 16 vCPUs (AMD EPYC), summing to 2.3 min.", "BoltzTraP2, band interpolation and Boltzmann transport, 3 runs (13 atoms, 16 bands): from 7 s (35 irreducible k-points) to 10 s (98 irreducible k-points) on 4 vCPUs (Intel Xeon), summing to 24 s.", "Together these used 38 vCPU-minutes."]}}